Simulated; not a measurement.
{"formula": "Nb6Mn5Ru", "space_group": "Immm", "property": "Bader charges", "method": {"name": "r²SCAN, with Bader's analysis of the density", "program": "our DFT code", "known_error": "In our tests on over 100 crystals, our DFT code's and VASP's mean charges of an element differed by 0.01 e in the median, and by about 0.3 e at most, in perchlorates, where our DFT code's match a calculation with all the electrons."}, "notes": ["Sites are numbered by element in the order of the structure's list, and are given only where an element's atoms differ by 0.05 e or more.", "A Bader charge is not an oxidation state: in a salt it's usually smaller, and in an alloy it also counts how the atoms share the space.", "Our own script averages the atoms' charges, and gives any maximum of the density on a bond between two like atoms of a non-metal or metalloid to those atoms.", "Electrons between the atoms, as in an electride, count as an atom's unless the density has a maximum there."], "values": {"mean_charges_e": {"Nb": 0.82, "Mn": -0.68, "Ru": -1.49}, "charges_of_unlike_sites_e": {"Nb1": 0.85, "Nb2": 0.8, "Mn1": -0.65, "Mn2": -0.73, "Mn3": -0.65}, "mean_basin_volumes_Å3": {"Nb": 14.0, "Mn": 14.1, "Ru": 18.9}}, "structure": {"cell": {"a": 4.345, "b": 6.145, "c": 13.02}, "sites": [["Nb", "4g", 0, 0.2438, 0], ["Nb", "8l", 0, 0.2529, 0.3306], ["Mn", "2b", 0, 0.5, 0.5], ["Mn", "4i", 0, 0, 0.1665], ["Mn", "4j", 0.5, 0, 0.3334], ["Ru", "2c", 0.5, 0.5, 0]], "relaxed_in": "r²SCAN", "starting_structure": "a calculated one from the Alexandria database"}, "ground_state": {"method": "r²SCAN", "program": "our DFT code", "energy_above_hull_meV_per_atom": 87, "magnetic_order": "none"}, "run_times": {"this_property": ["Our DFT code, r²SCAN single point with Bader charges (12 atoms, 540 k-points): 19 s on 16 vCPUs (AMD EPYC)."]}}